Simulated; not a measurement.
{"formula": "Er5Sb3", "space_group": "P6_3/mcm", "property": "phonon-limited electrical resistivity", "method": {"name": "An attempt at harmonic phonons and their coupling to each spin's electrons by linear response in PBEsol, without spin–orbit coupling", "program": "our DFT code", "known_error": "It leaves out magnons and disorder of the spins, and in our tests it gave 0.24 to 0.79 times the measured resistivities of seven magnets that are ordered at 300 K, and Fe's current a polarisation of 21%, against 77% measured in a film (arXiv:2412.20531), but no crystal in those tests has 4f moments."}, "notes": ["It's in PBEsol since we don't run r²SCAN's linear response on magnets.", "The remaining notes are on the crystal's structure and ground state.", "Er is calculated as trivalent, with its 4f electrons held in the core, so their moment and levels are left out. Its PAW file is pslibrary's, regenerated with an added f projector that was set by agreement with VASP.", "The ground state's values with spin–orbit coupling are our DFT code's without it, plus the changes that VASP finds in r²SCAN, since our DFT code can't add it with our PAW files that hold 4f electrons in the core."], "caution": "The crystal's structure or ground state is in some doubt; see the notes after the results.", "values": {"resistivity_300K_microohm_cm": null}, "structure": {"cell": {"a": 8.823, "c": 6.177}, "sites": [["Er", "4d", "1/3", "2/3", 0], ["Er", "6g", 0.2471, 0, 0.25], ["Sb", "6g", 0.6118, 0, 0.25]], "relaxed_in": "r²SCAN+rVV10", "starting_structure": "a calculated one from the Materials Project"}, "ground_state": {"method": "r²SCAN+rVV10", "program": "our DFT code", "energy_above_hull_meV_per_atom": 0, "magnetic_order_without_4f_moments": "ferromagnetic", "kind_of_order_is_decided_in_this_method": false}, "notes_on_the_results": {"notes": ["No value is given. PBEsol loses its moments, so the response would be of another state than the ground state's. Either state may be the real one.", "The remaining notes are on the crystal's structure and ground state.", "The magnetic order is undecided, since a rougher run with opposed spins, which are slight within the atomic spheres, ended near or below parallel spins and wasn't followed up. DFT often gives a metal weak moments, outside its 4f shells, that the real one lacks, so this one's may not be real. In the real crystal, ordered 4f spins can induce such weak moments, and set their order."]}, "run_times": {"this_property": ["Our DFT code, PBEsol single point, 2 runs (16 atoms): 15 s (36 k-points, spin-polarised) and 25 s (288 k-points) on 4 vCPUs (AMD EPYC).", "Our DFT code, PBEsol single point (16 atoms, 288 k-points, spin-polarised): 27 s on 16 vCPUs (AMD EPYC).", "Our DFT code, PBEsol relaxation (16 atoms, 150 k-points, 5 steps): 30 s on 16 vCPUs (AMD EPYC).", "Together these used 18 vCPU-minutes."]}}